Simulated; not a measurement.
{"formula": "Mg2Al2Se5", "space_group": "P-3m1", "property": "electric field gradients and quadrupole couplings", "method": {"name": "r²SCAN+rVV10", "program": "dft", "known_error": "In our tests on 74 crystals, 83 quadrupole couplings of various elements lay typically 10% from the measured ones, and within 25% four times in five, though small ones can be far off."}, "notes": ["The gradients are for atoms at rest. Vzz is the tensor's principal value of largest size. A coupling is the size of eQVzz/h, for the isotope's tabulated quadrupole moment Q (Stone, IAEA, INDC(NDS)-0833, 2021). A site's number counts its element's sites in the structure's order.", "The remaining notes are on the crystal's structure and ground state.", "The gap in r²SCAN+rVV10 is typically 20 to 30% too narrow, by our tests."], "values": {"sites": {"Mg": {"Vzz_1e21_V_per_m2": -0.028, "asymmetry": 0.0, "isotope": "25Mg", "quadrupole_coupling_size_MHz": 0.136, "highest_NQR_line_MHz": 0.041}, "Al": {"Vzz_1e21_V_per_m2": -2.32, "asymmetry": 0.0, "Vzz_axis": "along c (towards a neighbouring Se)", "isotope": "27Al", "quadrupole_coupling_size_MHz": 8.21, "highest_NQR_line_MHz": 2.46}, "Se1": {"Vzz_1e21_V_per_m2": -0.089, "asymmetry": 0.0}, "Se2": {"Vzz_1e21_V_per_m2": -15.0, "asymmetry": 0.0}, "Se3": {"Vzz_1e21_V_per_m2": 19.7, "asymmetry": 0.0}}}, "structure": {"cell": {"a": 3.873, "c": 16.034}, "sites": [["Mg", "2d", "1/3", "2/3", 0.099], ["Al", "2d", "1/3", "2/3", 0.67], ["Se", "1a", 0, 0, 0], ["Se", "2d", "1/3", "2/3", 0.3956], ["Se", "2d", "1/3", "2/3", 0.8126]], "relaxed_in": "r²SCAN+rVV10", "starting_structure": "a calculated one from the Materials Project"}, "ground_state": {"method": "r²SCAN+rVV10", "program": "dft", "energy_above_hull_meV_per_atom": 17, "magnetic_order": "none"}, "notes_on_the_results": {"notes": ["By Löwdin's projections, Al's p orbital along the axis of Vzz holds 0.57 electrons, and the two across it 0.53 each on average. These counts move charge from anions to cations, so they compare only between sites with like neighbours, and to about 0.03 electron. In our tests an imbalance of under 0.2 electron followed the gradient poorly."]}, "run_times": {"this_property": ["r²SCAN+rVV10 single point with electric field gradients (9 atoms, 225 k-points): 10 s on 4 vCPUs (AMD EPYC).", "r²SCAN+rVV10 single point (9 atoms, 225 k-points): 22 s on 4 vCPUs (AMD EPYC).", "Together these used 2.1 vCPU-minutes."]}}